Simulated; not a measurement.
{"formula": "ZrMo2O8", "space_group": "C2/c", "property": "elastic stiffness", "method": {"name": "r²SCAN, from the stresses under strains of about 1% with the atoms relaxed, at 0 K", "program": "dft", "known_error": "In our tests of r²SCAN on semiconductors and insulators without moments, the bulk modulus was typically 6% from the measured one (167 crystals), and the shear modulus 4%, mostly too high (57)."}, "notes": ["The constants are the independent ones, in Voigt's notation, with x along a and y in the plane of a and b.", "The first three moduli are a polycrystal's, as Hill's means of Reuss's and Voigt's bounds, and they give the sound speeds and the Debye temperature. The hydrostatic bulk modulus is a single crystal's, in the limit of zero pressure. The minimum conductivity is Cahill's estimate of what vibrations alone would carry in the same solid fully disordered, at high temperature, and isn't the crystal's.", "An elastically stable crystal can still have unstable vibrations.", "The remaining notes are on the crystal's structure and ground state.", "In a wide-gap oxide of Ti, V, Nb, Ta, Mo or W, the gap in r²SCAN is typically 0 to 15% below the measured edge of absorption, by our tests."], "values": {"bulk_modulus_GPa": 103, "shear_modulus_GPa": 45.8, "young_modulus_GPa": 120, "poisson_ratio": 0.31, "elastically_stable": true, "elastic_constants_GPa": {"C11": 194, "C12": 101, "C13": 92.3, "C22": 119, "C23": 53.5, "C33": 194, "C44": 49.5, "C55": 48.5, "C66": 71.3, "C15": 6.8, "C25": 19.3, "C35": -2.8, "C46": 23.2}, "density_g_per_cm3": 4.75, "hydrostatic_bulk_modulus_GPa": 95.0, "bulk_modulus_bounds_GPa": [95.0, 111], "shear_modulus_bounds_GPa": [40.4, 51.2], "universal_anisotropy_index": 1.5, "bulk_over_shear_modulus": 2.25, "young_moduli_along_x_y_z_GPa": [93.8, 60.8, 148], "linear_compressibilities_along_x_y_z_per_TPa": [-0.21, 7.62, 3.12], "longitudinal_sound_speed_km_per_s": 5.88, "transverse_sound_speed_km_per_s": 3.1, "mean_sound_speed_km_per_s": 3.47, "debye_temperature_K": 439, "minimum_lattice_thermal_conductivity_W_per_m_K": 1.2}, "measured": ["Measured on ZrMo2O8 (α, P-31c): bulk modulus 17 GPa.", "Measured on ZrMo2O8 (ε): bulk modulus 74 GPa.", "Measured: density 4.771 g/cm³ (monoclinic, powder, X-ray density, X-ray diffraction)."], "structure": {"cell": {"a": 11.479, "b": 7.92, "c": 7.48, "beta": 122.27}, "sites": [["Zr", "4e", 0, 0.0198, 0.25], ["Mo", "8f", 0.2171, 0.2782, 0.7584], ["O", "8f", 0.0938, 0.1135, 0.5805], ["O", "8f", 0.1323, 0.4619, 0.6656], ["O", "8f", 0.1465, 0.2035, 0.2871], ["O", "8f", 0.1537, 0.1645, 0.9384]], "relaxed_in": "r²SCAN", "starting_structure": "a measured one from the Crystallography Open Database"}, "ground_state": {"method": "r²SCAN", "program": "dft", "energy_above_hull_meV_per_atom": 0, "magnetic_order": "none"}, "run_times": {"this_property": ["r²SCAN relaxation in a fixed cell for the elastic constants, 9 runs (22 atoms, 72 k-points): from 12 s (3 steps) to 23 s (6 steps) on 16 vCPUs (AMD EPYC), summing to 2.7 min."]}}